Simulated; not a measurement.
{"material": "Nb₅Si₃ on InAs(001)", "family": "metallic compounds on III–V and II–VI semiconductors", "design": {"semiconductor": "InAs", "face": "(001)", "contact": "Nb5Si3"}, "name": "Nb₅Si₃ on InAs(001)", "semiconductor": "InAs", "semiconductor_face": "(001)", "contact": "Nb5Si3", "contact_structure": "relaxed from COD 1528784", "contact_space_group": "I4/mcm", "spin": "none, so any magnetic order is left out", "terminating_element": null, "segregated_element": null, "method": "Periodic cells of alternating semiconductor and contact, each with two interfaces and its own orientation of the contact, which takes the strain. The learned potential PET-MAD chose each cell's endings and arrangement. Our DFT code then relaxed all but the semiconductor's middle in r²SCAN (PAW, 480 eV). A barrier joins r²SCAN's Fermi level to the bulk's HSE06 band edges through the electrostatic potential in that middle, with spin–orbit coupling in the valence edge. It and the interface energy are means of the cell's two interfaces. The interface energy is against the bulk semiconductor and the strained contact, whose strain energy is the learned potential's, at the chemical potentials given, which are in the middle of any range that is left free, and against the pure element for any added atoms. That with no reservoir has each cell at the potentials that favour it least, of those that the two crystals allow. A relaxation has settled once its forces are under 0.12 eV/Å and the next step promises under 0.03 eV, or once they are under 0.35 eV/Å and two steps have gained under 0.03 eV.", "check_against_measurements": {"summary": "This method failed its comparison with measurements on such contacts. Against 47 published barriers of cleanly laid contacts on III–V crystals, nearly all pure metals and two on an antimony-covered face, it was 0.30 eV off (root mean square), and 0.19 eV too low on average. The difference between two contacts on one crystal was 0.22 eV off, which is worse than the 0.17 eV of predicting none, though the difference between two semiconductors under one metal did beat that. These compounds, the ordered alloys and interface energies are unchecked. So these values are this method's, and aren't known to be a real contact's.", "properties": {}}, "notes": ["with one cell, the barrier is that of the arrangement found, and another search could give a different one", "arsenic's chemical potential is against its layers as r²SCAN relaxed them, which lie much further apart than in grey arsenic", "every interface is clean and at 0 K; the search lets the outer 3 to 4 Å of each crystal mix, which for a reactive metal can take up most or all of the contact, as that may be only 11 Å thick", "the search is short and can miss the lowest arrangement, and the barriers have no image lowering or band bending", "the k-mesh is shifted to leave out the zone's centre, so states at a band's very edge aren't sampled; a negative barrier means that the Fermi level lies in the band, and its size is rough", "VASP supplied the band edges' small steps from the k-mesh to the true extrema, and the spin–orbit shift"], "caution": "Some of these results are doubtful; see the notes after them.", "electron_barrier_eV": -0.45, "hole_barrier_eV": 0.7, "hse06_band_gap_eV": 0.25, "interface_energy_J_per_m2": 0.54, "interface_energy_with_no_reservoir_J_per_m2": 1.18, "values_are": "means over the cells", "cells_without_a_result": 0, "barrier_standard_error_eV": 0.15, "barrier_standard_error_is": "from the difference between a cell's two interfaces", "chemical_potentials_against_the_elements_eV": {"In": -0.39, "As": -0.39, "Nb": -0.59, "Si": -0.98}, "cells": [{"contact_face": "(001)", "contact_strains_percent": [3.7, 3.7], "area_angstrom2": 93.3, "formula": "As49In40Nb60Si32", "electron_barrier_eV": -0.45, "hole_barrier_eV": 0.7, "interface_energy_J_per_m2": 0.54, "rough_electron_barriers_at_the_semiconductors_upper_and_lower_faces_from_the_field_in_its_middle_eV": [-0.6, -0.31], "k_mesh": [4, 4, 1], "largest_force_eV_per_angstrom": 0.065, "relaxation_settled": true, "thickest_mixed_layer_angstrom": 0.0, "contact_atoms": 92, "contact_atoms_over_3.6_angstrom_from_the_semiconductors": 69, "structure_from_the_learned_potential": {"lattice_angstrom": [[4.319, 8.638, 0.0], [-8.638, 4.319, 0.0], [1.747, -2.248, 43.048]], "species": ["Si", "Nb", "Nb", "Nb", "Si", "Si", "Nb", "Si", "Si", "Si", "Si", "Si", "Nb", "Nb", "Nb", "Nb", "Nb", "Nb", "Nb", "Nb", "As", "As", "As", "As", "As", "As", "As", "In", "In", "In", "In", "In", "As", "As", "As", "As", "As", "In", "In", "In", "In", "In", "As", "As", "As", "As", "As", "In", "In", "In", "In", "In", "As", "As", "As", "As", "As", "In", "In", "In", "In", "In", "As", "As", "As", "As", "As", "In", "In", "In", "In", "In", "As", "As", "As", "As", "As", "In", "In", "In", "In", "In", "As", "As", "As", "As", "As", "In", "In", "In", "In", "In", "As", "As", "As", "As", "As", "In", "In", "In", "In", "In", "As", "As", "As", "As", "As", "As", "As", "Nb", "Nb", "Nb", "Nb", "Nb", "Nb", "Nb", "Nb", "Si", "Si", "Si", "Si", "Nb", "Nb", "Nb", "Si", "Si", "Si", "Si", "Nb", "Nb", "Nb", "Nb", "Nb", "Nb", "Nb", "Nb", "Nb", "Si", "Si", "Si", "Si", "Nb", "Nb", "Nb", "Nb", "Nb", "Nb", "Nb", "Nb", "Si", "Si", "Si", "Si", "Nb", "Nb", "Si", "Si", "Nb", "Nb", "Si", "Si", "Nb", "Nb", "Nb", "Nb", "Nb", "Nb", "Nb", "Nb", "Si", "Si", "Si", "Si", "Nb", "Nb", "Nb", "Nb", "Nb", "Nb", "Nb", "Nb"], "cartesian_positions_angstrom": [[-3.364, 10.912, -16.533], [-3.908, 4.421, -16.511], [-1.741, 8.743, -16.511], [0.42, 2.266, -16.49], [-0.144, 6.576, -16.476], [-3.892, 7.117, -16.484], [2.566, 6.574, -16.472], [2.569, 9.268, -16.465], [-6.596, 4.436, -16.473], [0.405, 10.348, -16.45], [-6.049, 8.199, -16.42], [-1.239, 4.407, -16.404], [-4.262, 12.735, -14.802], [0.761, 4.76, -14.785], [-1.404, 11.266, -14.77], [-2.087, 2.585, -14.752], [-5.647, 6.162, -14.743], [0.754, 8.22, -14.732], [-4.122, 9.195, -14.706], [-2.24, 6.295, -14.629], [-1.62, 8.814, -13.821], [-3.901, 4.309, -13.799], [2.646, 6.537, -13.73], [0.377, 2.269, -13.699], [-3.36, 11.255, -12.934], [-0.162, 6.257, -12.882], [-4.23, 7.379, -12.846], [-2.779, 1.964, -11.956], [-6.423, 6.409, -11.578], [-1.328, 10.814, -11.243], [-2.271, 6.42, -11.19], [1.94, 6.487, -11.094], [-2.242, 4.077, -10.06], [2.142, 8.794, -9.964], [-6.526, 8.503, -9.924], [-6.417, 4.377, -9.915], [-2.108, 8.657, -9.846], [-0.118, 4.253, -8.444], [-8.632, 4.339, -8.444], [-4.324, 8.654, -8.392], [-4.264, 4.365, -8.367], [0.042, 8.611, -8.314], [0.0, 10.817, -6.869], [-4.306, 6.508, -6.86], [-4.326, 10.825, -6.904], [-0.007, 2.141, -6.879], [0.003, 6.407, -6.89], [2.16, 6.478, -5.344], [-2.16, 2.16, -5.344], [-2.16, 6.478, -5.344], [-2.16, 10.797, -5.344], [-6.478, 6.478, -5.344], [2.16, 8.638, -3.818], [-2.16, 4.319, -3.818], [-2.16, 8.638, -3.818], [-6.478, 4.319, -3.818], [2.16, 4.319, -3.818], [-4.319, 8.638, -2.29], [0.0, 0.0, -2.29], [0.0, 4.319, -2.29], [0.0, 8.638, -2.29], [-4.319, 4.319, -2.29], [-4.319, 10.797, -0.764], [0.0, 2.16, -0.764], [0.0, 6.478, -0.764], [-4.319, 2.16, -0.764], [-4.319, 6.478, -0.764], [-2.16, 6.478, 0.764], [-2.16, 10.797, 0.764], [-6.478, 6.478, 0.764], [2.16, 6.478, 0.764], [-2.16, 2.16, 0.764], [-2.16, 8.638, 2.29], [-6.478, 4.319, 2.29], [2.16, 4.319, 2.29], [2.16, 8.638, 2.29], [-2.16, 4.319, 2.29], [0.0, 4.319, 3.818], [0.0, 8.638, 3.818], [-4.319, 4.319, 3.818], [-4.319, 8.638, 3.818], [4.319, 8.638, 3.818], [0.0, 6.478, 5.344], [-4.319, 2.16, 5.344], [-4.319, 6.478, 5.344], [-4.319, 10.797, 5.344], [0.0, 2.16, 5.344], [-6.491, 6.529, 6.861], [2.162, 6.507, 6.846], [-2.159, 2.167, 6.837], [-2.162, 6.463, 6.845], [-2.149, 10.76, 6.862], [-6.477, 4.326, 8.346], [2.136, 8.667, 8.407], [-2.135, 4.304, 8.408], [2.097, 4.387, 8.42], [-2.1, 8.582, 8.42], [-4.32, 8.645, 9.839], [-4.326, 4.275, 9.839], [0.009, 0.063, 9.839], [0.053, 8.502, 10.008], [-0.053, 4.494, 10.012], [0.78, 2.338, 11.35], [-0.797, 10.644, 11.354], [-4.55, 10.835, 11.367], [-4.102, 6.454, 11.374], [-0.003, 6.495, 12.119], [-2.166, 2.177, 12.238], [-6.492, 4.332, 12.388], [-4.023, 3.88, 13.202], [-0.368, 3.908, 13.197], [0.358, 9.081, 13.197], [-0.314, 0.478, 13.213], [-6.03, 6.776, 13.227], [-2.623, 10.527, 13.226], [2.476, 6.16, 13.293], [-2.483, 6.827, 13.295], [1.627, 4.322, 14.891], [-1.64, 8.666, 14.891], [-2.146, 4.849, 14.915], [2.129, 8.136, 14.918], [-4.325, 8.654, 14.951], [-2.168, 2.175, 14.96], [-0.009, 6.494, 14.954], [-4.341, 11.352, 14.988], [-4.314, 5.954, 14.988], [-0.546, 10.827, 14.989], [0.53, 2.16, 14.991], [-6.487, 4.334, 15.039], [-0.376, 0.38, 16.69], [-2.5, 6.873, 16.664], [-2.54, 10.45, 16.676], [-0.375, 3.99, 16.665], [-3.953, 3.968, 16.69], [2.486, 6.114, 16.667], [-6.112, 6.86, 16.678], [0.362, 9.0, 16.666], [-2.166, 2.176, 17.859], [-4.325, 8.654, 17.854], [-6.484, 4.334, 17.872], [-0.007, 6.494, 17.851], [-1.798, 4.694, 19.034], [-3.965, 11.164, 19.034], [1.784, 8.296, 19.034], [-4.686, 6.145, 19.036], [0.345, 1.809, 19.041], [-1.804, 8.285, 19.033], [-4.674, 2.541, 19.042], [1.793, 4.701, 19.033], [-0.033, 3.808, 20.767], [-2.193, 10.285, 20.765], [0.017, 9.179, 20.768], [-6.461, 7.021, 20.765], [-2.167, 2.175, 20.768], [-4.326, 8.653, 20.764], [-3.799, 4.31, 20.768], [2.677, 6.465, 20.765], [-6.486, 4.334, 20.763], [-0.008, 6.494, 20.772], [3.783, 8.676, 20.766], [-2.694, 6.518, 20.768], [-4.684, 2.543, 22.496], [1.8, 4.698, 22.497], [1.791, 8.298, 22.493], [-4.694, 6.14, 22.498], [0.354, 1.806, 22.499], [-1.812, 8.286, 22.497], [-1.798, 4.689, 22.499], [-3.961, 11.17, 22.497], [-6.486, 4.343, 23.676], [-0.004, 6.492, 23.671], [-2.161, 2.174, 23.672], [-4.33, 8.648, 23.679], [-6.11, 6.836, 24.881], [0.38, 9.01, 24.846], [-2.539, 10.473, 24.846], [-0.373, 3.97, 24.867], [-3.972, 3.975, 24.856], [2.51, 6.115, 24.863], [-0.356, 0.39, 24.866], [-2.527, 6.866, 24.865]]}, "structure_relaxed_in_r2scan": {"lattice_angstrom": [[4.319, 8.638, 0.0], [-8.638, 4.319, 0.0], [1.756, -2.252, 43.008]], "species": ["Si", "Nb", "Nb", "Nb", "Si", "Si", "Nb", "Si", "Si", "Si", "Si", "Si", "Nb", "Nb", "Nb", "Nb", "Nb", "Nb", "Nb", "Nb", "As", "As", "As", "As", "As", "As", "As", "In", "In", "In", "In", "In", "As", "As", "As", "As", "As", "In", "In", "In", "In", "In", "As", "As", "As", "As", "As", "In", "In", "In", "In", "In", "As", "As", "As", "As", "As", "In", "In", "In", "In", "In", "As", "As", "As", "As", "As", "In", "In", "In", "In", "In", "As", "As", "As", "As", "As", "In", "In", "In", "In", "In", "As", "As", "As", "As", "As", "In", "In", "In", "In", "In", "As", "As", "As", "As", "As", "In", "In", "In", "In", "In", "As", "As", "As", "As", "As", "As", "As", "Nb", "Nb", "Nb", "Nb", "Nb", "Nb", "Nb", "Nb", "Si", "Si", "Si", "Si", "Nb", "Nb", "Nb", "Si", "Si", "Si", "Si", "Nb", "Nb", "Nb", "Nb", "Nb", "Nb", "Nb", "Nb", "Nb", "Si", "Si", "Si", "Si", "Nb", "Nb", "Nb", "Nb", "Nb", "Nb", "Nb", "Nb", "Si", "Si", "Si", "Si", "Nb", "Nb", "Si", "Si", "Nb", "Nb", "Si", "Si", "Nb", "Nb", "Nb", "Nb", "Nb", "Nb", "Nb", "Nb", "Si", "Si", "Si", "Si", "Nb", "Nb", "Nb", "Nb", "Nb", "Nb", "Nb", "Nb"], "cartesian_positions_angstrom": [[-3.368, 10.906, -16.511], [-3.916, 4.419, -16.463], [-1.752, 8.741, -16.463], [0.421, 2.268, -16.455], [-0.153, 6.582, -16.451], [-3.902, 7.123, -16.447], [2.568, 6.59, -16.457], [2.569, 9.263, -16.431], [-6.586, 4.443, -16.445], [0.387, 10.348, -16.411], [-6.066, 8.232, -16.385], [-1.257, 4.406, -16.381], [-4.242, 12.739, -14.798], [0.743, 4.777, -14.784], [-1.411, 11.268, -14.751], [-2.108, 2.589, -14.755], [-5.675, 6.189, -14.734], [0.727, 8.211, -14.7], [-4.135, 9.228, -14.672], [-2.247, 6.284, -14.62], [-1.641, 8.807, -13.777], [-3.909, 4.312, -13.757], [2.636, 6.57, -13.734], [0.357, 2.299, -13.686], [-3.358, 11.292, -12.891], [-0.151, 6.232, -12.861], [-4.302, 7.409, -12.812], [-2.721, 1.956, -11.927], [-6.484, 6.375, -11.571], [-1.211, 10.799, -11.301], [-2.319, 6.412, -11.26], [1.994, 6.497, -11.114], [-2.218, 4.094, -10.052], [2.175, 8.789, -9.929], [-6.519, 8.507, -9.926], [-6.432, 4.322, -9.928], [-2.115, 8.66, -9.898], [-0.105, 4.283, -8.446], [-8.613, 4.324, -8.424], [-4.3, 8.648, -8.415], [-4.265, 4.37, -8.397], [0.023, 8.613, -8.352], [-0.004, 10.818, -6.871], [-4.309, 6.506, -6.857], [-4.324, 10.806, -6.884], [-0.002, 2.154, -6.871], [0.004, 6.429, -6.872], [2.16, 6.478, -5.344], [-2.16, 2.16, -5.344], [-2.16, 6.478, -5.344], [-2.16, 10.797, -5.344], [-6.478, 6.478, -5.344], [2.16, 8.638, -3.818], [-2.16, 4.319, -3.818], [-2.16, 8.638, -3.818], [-6.478, 4.319, -3.818], [2.16, 4.319, -3.818], [-4.319, 8.638, -2.29], [0.0, 0.0, -2.29], [0.0, 4.319, -2.29], [0.0, 8.638, -2.29], [-4.319, 4.319, -2.29], [-4.319, 10.797, -0.764], [0.0, 2.16, -0.764], [0.0, 6.478, -0.764], [-4.319, 2.16, -0.764], [-4.319, 6.478, -0.764], [-2.16, 6.478, 0.764], [-2.16, 10.797, 0.764], [-6.478, 6.478, 0.764], [2.16, 6.478, 0.764], [-2.16, 2.16, 0.764], [-2.16, 8.638, 2.29], [-6.478, 4.319, 2.29], [2.16, 4.319, 2.29], [2.16, 8.638, 2.29], [-2.16, 4.319, 2.29], [0.0, 4.319, 3.818], [0.0, 8.638, 3.818], [-4.319, 4.319, 3.818], [-4.319, 8.638, 3.818], [4.319, 8.638, 3.818], [0.0, 6.478, 5.344], [-4.319, 2.16, 5.344], [-4.319, 6.478, 5.344], [-4.319, 10.797, 5.344], [0.0, 2.16, 5.344], [-6.491, 6.489, 6.887], [2.166, 6.505, 6.864], [-2.16, 2.162, 6.866], [-2.166, 6.458, 6.862], [-2.147, 10.795, 6.887], [-6.482, 4.324, 8.417], [2.188, 8.659, 8.431], [-2.189, 4.306, 8.429], [2.064, 4.371, 8.401], [-2.065, 8.594, 8.399], [-4.319, 8.642, 9.764], [-4.336, 4.245, 9.98], [0.014, 0.087, 9.988], [0.092, 8.434, 10.015], [-0.095, 4.545, 10.016], [0.863, 2.432, 11.335], [-0.864, 10.549, 11.336], [-4.582, 10.75, 11.358], [-4.056, 6.531, 11.36], [0.001, 6.493, 12.129], [-2.162, 2.174, 12.213], [-6.482, 4.331, 12.342], [-4.029, 3.824, 13.176], [-0.345, 3.898, 13.202], [0.341, 9.087, 13.204], [-0.297, 0.525, 13.178], [-6.009, 6.778, 13.236], [-2.632, 10.523, 13.238], [2.483, 6.161, 13.319], [-2.484, 6.828, 13.319], [1.651, 4.335, 14.892], [-1.654, 8.651, 14.894], [-2.146, 4.834, 14.897], [2.143, 8.153, 14.899], [-4.32, 8.652, 14.981], [-2.162, 2.174, 14.944], [-0.001, 6.494, 14.95], [-4.328, 11.36, 14.981], [-4.313, 5.946, 14.981], [-0.537, 10.827, 14.982], [0.533, 2.161, 14.981], [-6.481, 4.335, 15.005], [-0.369, 0.39, 16.676], [-2.501, 6.849, 16.684], [-2.534, 10.433, 16.671], [-0.361, 3.999, 16.657], [-3.954, 3.961, 16.678], [2.497, 6.135, 16.683], [-6.109, 6.868, 16.671], [0.357, 8.987, 16.658], [-2.162, 2.175, 17.852], [-4.322, 8.652, 17.862], [-6.479, 4.334, 17.868], [-0.002, 6.492, 17.847], [-1.797, 4.699, 19.028], [-3.96, 11.162, 19.04], [1.792, 8.288, 19.03], [-4.681, 6.141, 19.038], [0.346, 1.804, 19.041], [-1.794, 8.294, 19.032], [-4.668, 2.542, 19.042], [1.79, 4.692, 19.03], [-0.032, 3.807, 20.759], [-2.188, 10.286, 20.757], [0.028, 9.179, 20.759], [-6.454, 7.019, 20.758], [-2.162, 2.175, 20.756], [-4.321, 8.654, 20.761], [-3.796, 4.305, 20.762], [2.68, 6.462, 20.756], [-6.48, 4.335, 20.753], [-0.0, 6.492, 20.763], [3.792, 8.684, 20.76], [-2.685, 6.523, 20.76], [-4.689, 2.539, 22.49], [1.806, 4.697, 22.478], [1.791, 8.296, 22.472], [-4.685, 6.13, 22.487], [0.36, 1.811, 22.491], [-1.811, 8.292, 22.478], [-1.795, 4.685, 22.48], [-3.959, 11.175, 22.478], [-6.486, 4.342, 23.668], [0.002, 6.491, 23.66], [-2.156, 2.176, 23.665], [-4.324, 8.653, 23.662], [-6.142, 6.846, 24.844], [0.39, 9.021, 24.835], [-2.509, 10.471, 24.822], [-0.375, 3.966, 24.86], [-3.97, 3.992, 24.832], [2.513, 6.114, 24.854], [-0.367, 0.361, 24.844], [-2.528, 6.861, 24.845]]}}], "notes_on_the_results": {"notes": ["in cell 1 the two interfaces together are rich in the semiconductor's anions, as the search could choose among a face's endings and add atoms; a real contact with fewer to draw on could have another barrier", "at electron barriers under 0.11 eV the Fermi level is inside r²SCAN's own conduction band, whose electrons may hold the barrier up", "the search could add or remove atoms at the chemical potentials given, as if from a reservoir, and the interface energy includes what that gained; had the two crystals been their only source, with pure elements left over, the same cells would give 1.18 J/m², or less if those elements reacted in turn"]}, "run_times": ["structure search with the learned potential PET-MAD (181 atoms): 994 s on 16 vCPUs (AMD EPYC).", "r²SCAN relaxation in our DFT code (181 atoms): 424 s on 16 vCPUs (Intel Xeon).", "r²SCAN single point in our DFT code (181 atoms): 1,000 s on 60 vCPUs (Intel Xeon)."]}